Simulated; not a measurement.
{"material": "amorphous Ga₀.₅La₀.₅O₁.₀₉N₀.₂₇ on 4H-SiC", "family": "amorphous insulators on GaN and silicon carbide", "design": {"channel": "4H-SiC", "host": "Ga", "guest": "La", "share": 0.5, "nitrogen": 0.2}, "what": "one cell of amorphous Ga₀.₅La₀.₅O₁.₀₉N₀.₂₇", "formula": "Ga22La22N12O48", "method": "Quenched from the melt with the learned potential PET-MAD, which also gave the vibrations, and relaxed with its cell in r²SCAN (our DFT code). The gap with vibrations is from one snapshot, so its difference from the gap at rest is noisy. A gap is at Γ. It passes over one filled level for every 20 anions, and up to as many empty ones that are spread over fewer than ten atoms. The optical permittivity is from r²SCAN in VASP.", "check_against_measurements": {"summary": "Barriers for holes were compared with 18 photoemission values from three groups, mostly of simple oxides on GaN. A change of insulator within one group's values was 0.63 eV off, against 1.03 eV for predicting no change, but among the metal oxides alone it was hardly better than predicting no change. Barriers for electrons failed the same check (1.6 eV off, no better than no change), and oxynitrides, the interface's own dipole and the other properties are unchecked.", "properties": {"barrier for holes": {"bar": "missed, with an error in a change of 0.63 eV, where 0.5 was allowed and predicting no change gives 1.03", "least_change_taken_as_resolved": "0.65 eV"}}, "failed": {"barrier for electrons": "an error in a change of 1.63 eV, against a bar of 0.50 and 1.60 for predicting no change"}}, "known_limit": "Against 12 measured cases on GaN and SiC, ten of this method's conduction edges were within about 0.8 eV, as often high as low. MgO's was about 3 eV too low, and that of an oxide of Al and Ti 1.5 eV too high. So a change in the barrier for electrons between insulators was no better than predicting none.", "caveats": ["By our own rule, a cell is partly crystallised if its cations' strongest Bragg peak is over half a perfect crystal's. Glassy ones have 0.15 to 0.4 of it, and some lie between.", "The hybrid's gaps of these glasses can miss those of real films by about 2 eV either way. Silica's is 9.9 eV against a measured 8.9 (Afanas'ev and Stesmans, 2000), and MgO's barriers on GaN are 2.3 eV for holes and 0.1 for electrons, against a measured 1.2 and 2.8 (Supardan and colleagues, 2019)."], "quench_ps": 14.7, "partly_crystallised": false, "density_g_cm3": 5.808, "optical_permittivity_zz": 4.269, "gap_ev": {"r2scan": 2.959, "hse06": 3.858, "dielectric_dependent_pbe0": 4.455, "dielectric_dependent_pbe0_with_vibrations": 4.231}, "cations": {"Ga": {"anions_around": 4.0, "median_bond_angstrom": 1.891}, "La": {"anions_around": 6.591, "median_bond_angstrom": 2.487}}, "largest_force_left_ev_angstrom": 0.053, "structure_from_learned_potential": {"lattice_angstrom": [[11.645, 0.0, 0.0], [0.0, 11.645, 0.0], [0.0, 0.0, 11.645]], "sites_fractional": [["Ga", 0.2668, 0.6742, 0.3628], ["O", 0.7775, 0.9439, 0.4397], ["O", 0.9914, 0.8893, 0.906], ["Ga", 0.7032, 0.0002, 0.8669], ["La", 0.1271, 0.9534, 0.7589], ["N", 0.5498, 0.3797, 0.1308], ["O", 0.827, 0.5393, 0.7626], ["La", 0.4596, 0.4879, 0.6124], ["O", 0.2706, 0.0942, 0.4428], ["O", 0.401, 0.5813, 0.2988], ["O", 0.9929, 0.5804, 0.2199], ["La", 0.9981, 0.4052, 0.9938], ["O", 0.5658, 0.8773, 0.1911], ["N", 0.3386, 0.8082, 0.4093], ["La", 0.9015, 0.7126, 0.8262], ["Ga", 0.7998, 0.1123, 0.1124], ["La", 0.9148, 0.2605, 0.3411], ["O", 0.2158, 0.0839, 0.8872], ["Ga", 0.0342, 0.765, 0.5691], ["La", 0.9509, 0.4259, 0.6467], ["O", 0.151, 0.4267, 0.6554], ["Ga", 0.8235, 0.2301, 0.8756], ["Ga", 0.6558, 0.3049, 0.2221], ["O", 0.6393, 0.3514, 0.7124], ["N", 0.4299, 0.2196, 0.6842], ["O", 0.9381, 0.3212, 0.8188], ["O", 0.3638, 0.5122, 0.053], ["La", 0.4261, 0.2117, 0.4684], ["O", 0.6741, 0.2697, 0.9205], ["O", 0.2, 0.1351, 0.2084], ["O", 0.3428, 0.3847, 0.5025], ["O", 0.8831, 0.5105, 0.4686], ["Ga", 0.6757, 0.261, 0.5804], ["Ga", 0.8807, 0.887, 0.0231], ["O", 0.344, 0.4856, 0.7857], ["La", 0.0859, 0.0971, 0.055], ["N", 0.5892, 0.5272, 0.9018], ["O", 0.5922, 0.6349, 0.161], ["La", 0.8007, 0.5795, 0.185], ["Ga", 0.189, 0.4214, 0.4966], ["O", 0.6911, 0.6213, 0.3886], ["Ga", 0.5452, 0.2457, 0.8119], ["Ga", 0.6764, 0.5054, 0.7674], ["La", 0.9404, 0.9284, 0.3229], ["La", 0.1944, 0.5074, 0.1901], ["O", 0.9926, 0.896, 0.1348], ["Ga", 0.654, 0.4115, 0.0005], ["N", 0.6209, 0.1033, 0.5782], ["O", 0.8955, 0.2004, 0.0143], ["La", 0.241, 0.2704, 0.7819], ["Ga", 0.1677, 0.2674, 0.2883], ["Ga", 0.5683, 0.0358, 0.2078], ["Ga", 0.4848, 0.0646, 0.6791], ["O", 0.935, 0.8636, 0.6543], ["O", 0.0659, 0.5983, 0.9244], ["O", 0.63, 0.6035, 0.647], ["O", 0.8319, 0.2574, 0.5488], ["N", 0.6813, 0.1494, 0.2168], ["N", 0.1066, 0.2905, 0.4381], ["O", 0.2311, 0.9364, 0.0877], ["O", 0.8044, 0.0984, 0.7912], ["O", 0.4764, 0.8018, 0.9127], ["N", 0.7504, 0.9819, 0.0242], ["O", 0.0028, 0.0632, 0.4559], ["N", 0.162, 0.5555, 0.4082], ["O", 0.6104, 0.3732, 0.4819], ["O", 0.2148, 0.7075, 0.2127], ["La", 0.3664, 0.9588, 0.9401], ["O", 0.0531, 0.3395, 0.1982], ["La", 0.5294, 0.741, 0.3376], ["La", 0.5334, 0.7797, 0.7245], ["La", 0.7768, 0.7249, 0.5354], ["O", 0.3776, 0.6768, 0.632], ["La", 0.859, 0.0527, 0.6032], ["La", 0.3077, 0.972, 0.2728], ["O", 0.4345, 0.0707, 0.1265], ["O", 0.5987, 0.8306, 0.5193], ["O", 0.7122, 0.848, 0.8122], ["O", 0.1765, 0.8112, 0.6178], ["O", 0.4339, 0.3103, 0.9092], ["O", 0.832, 0.7317, 0.026], ["O", 0.1773, 0.3025, 0.9834], ["Ga", 0.729, 0.4672, 0.4195], ["Ga", 0.4783, 0.5225, 0.1703], ["O", 0.3015, 0.3467, 0.2554], ["N", 0.9609, 0.7469, 0.4283], ["La", 0.627, 0.7765, 0.0252], ["N", 0.7698, 0.394, 0.2844], ["Ga", 0.1329, 0.1443, 0.5078], ["O", 0.9253, 0.1029, 0.2158], ["Ga", 0.0062, 0.5998, 0.3802], ["Ga", 0.4344, 0.477, 0.9132], ["La", 0.3656, 0.2582, 0.0893], ["Ga", 0.6235, 0.983, 0.4691], ["N", 0.3944, 0.9316, 0.6808], ["O", 0.8037, 0.4536, 0.0349], ["O", 0.5572, 0.0708, 0.8349], ["O", 0.223, 0.8088, 0.8691], ["Ga", 0.3308, 0.8306, 0.5676], ["O", 0.1191, 0.1362, 0.6641], ["O", 0.5097, 0.0282, 0.3625], ["La", 0.1272, 0.7693, 0.046], ["La", 0.2055, 0.6319, 0.7562], ["O", 0.0173, 0.6389, 0.6693]]}, "structure_after_r2scan": {"lattice_angstrom": [[11.917, -0.335, 0.529], [-0.335, 11.324, 0.021], [0.529, 0.021, 11.74]], "sites_fractional": [["Ga", 0.2704, 0.6862, 0.3645], ["O", 0.7993, 0.9358, 0.471], ["O", 0.0009, 0.9275, 0.9533], ["Ga", 0.692, 0.017, 0.8698], ["La", 0.112, 0.9448, 0.771], ["N", 0.5682, 0.4016, 0.1384], ["O", 0.8086, 0.5522, 0.6866], ["La", 0.4411, 0.4672, 0.6191], ["O", 0.2636, 0.0768, 0.456], ["O", 0.3974, 0.595, 0.293], ["O", 0.0082, 0.5869, 0.2072], ["La", 0.9875, 0.405, 0.039], ["O", 0.4764, 0.9531, 0.1149], ["N", 0.3522, 0.816, 0.4163], ["La", 0.8873, 0.6162, 0.8528], ["Ga", 0.7999, 0.1115, 0.1089], ["La", 0.9229, 0.2559, 0.3425], ["O", 0.2139, 0.0824, 0.8778], ["Ga", 0.0377, 0.7497, 0.5833], ["La", 0.9688, 0.4134, 0.6277], ["O", 0.1752, 0.4237, 0.6458], ["Ga", 0.8185, 0.2557, 0.8771], ["Ga", 0.6758, 0.3223, 0.2139], ["O", 0.6415, 0.3362, 0.7038], ["N", 0.4252, 0.2253, 0.6943], ["O", 0.9145, 0.3785, 0.82], ["O", 0.3903, 0.5379, 0.0575], ["La", 0.4233, 0.1956, 0.4621], ["O", 0.6689, 0.2838, 0.9233], ["O", 0.2178, 0.1368, 0.2026], ["O", 0.3572, 0.3832, 0.4746], ["O", 0.9071, 0.4786, 0.4484], ["Ga", 0.6789, 0.2512, 0.5667], ["Ga", 0.8599, 0.8827, 0.021], ["O", 0.342, 0.4856, 0.8061], ["La", 0.0936, 0.1128, 0.0521], ["N", 0.5971, 0.5336, 0.8839], ["O", 0.6025, 0.6656, 0.1738], ["La", 0.8058, 0.621, 0.1767], ["Ga", 0.2076, 0.4233, 0.4831], ["O", 0.7236, 0.6245, 0.3846], ["Ga", 0.5383, 0.2488, 0.8154], ["Ga", 0.6658, 0.4974, 0.7368], ["La", 0.9421, 0.9167, 0.3289], ["La", 0.2173, 0.5239, 0.1811], ["O", 0.9101, 0.8196, 0.1583], ["Ga", 0.6576, 0.4328, 0.9919], ["N", 0.5976, 0.1007, 0.5525], ["O", 0.8879, 0.2172, 0.0087], ["La", 0.2369, 0.2724, 0.7908], ["Ga", 0.1813, 0.2673, 0.2851], ["Ga", 0.5688, 0.0362, 0.2149], ["Ga", 0.4791, 0.0669, 0.6804], ["O", 0.9417, 0.8531, 0.6684], ["O", 0.0549, 0.591, 0.9449], ["O", 0.6013, 0.5904, 0.6314], ["O", 0.8354, 0.2427, 0.5452], ["N", 0.6768, 0.1617, 0.2016], ["N", 0.1169, 0.2896, 0.4366], ["O", 0.2081, 0.9414, 0.0876], ["O", 0.8009, 0.1195, 0.7928], ["O", 0.4491, 0.7777, 0.9147], ["N", 0.7392, 0.9837, 0.0218], ["O", 0.0065, 0.0658, 0.4413], ["N", 0.1674, 0.5544, 0.3966], ["O", 0.6364, 0.3673, 0.4672], ["O", 0.2203, 0.7374, 0.2227], ["La", 0.3508, 0.943, 0.9287], ["O", 0.0682, 0.3306, 0.2039], ["La", 0.5368, 0.7288, 0.3711], ["La", 0.5229, 0.7658, 0.7268], ["La", 0.782, 0.7175, 0.5533], ["O", 0.3674, 0.6667, 0.6266], ["La", 0.8831, 0.0477, 0.6186], ["La", 0.2989, 0.9562, 0.2639], ["O", 0.4444, 0.1193, 0.2783], ["O", 0.6075, 0.8181, 0.5358], ["O", 0.6737, 0.8684, 0.8084], ["O", 0.1761, 0.8056, 0.6276], ["O", 0.4352, 0.3118, 0.9282], ["O", 0.797, 0.7335, 0.9895], ["O", 0.1419, 0.3032, 0.9656], ["Ga", 0.757, 0.4649, 0.4007], ["Ga", 0.4907, 0.5396, 0.1732], ["O", 0.3084, 0.3606, 0.2322], ["N", 0.976, 0.7381, 0.4421], ["La", 0.5985, 0.7952, 0.0162], ["N", 0.8034, 0.4023, 0.2561], ["Ga", 0.1302, 0.1399, 0.5065], ["O", 0.9203, 0.0872, 0.2023], ["Ga", 0.0159, 0.5945, 0.3699], ["Ga", 0.4415, 0.4827, 0.916], ["La", 0.416, 0.2447, 0.1192], ["Ga", 0.647, 0.9681, 0.4711], ["N", 0.3921, 0.9239, 0.6926], ["O", 0.8041, 0.4907, 0.0146], ["O", 0.5497, 0.0806, 0.8362], ["O", 0.2019, 0.8024, 0.879], ["Ga", 0.3306, 0.8298, 0.5758], ["O", 0.0802, 0.1249, 0.6615], ["O", 0.6058, 0.9279, 0.3236], ["La", 0.0993, 0.7695, 0.0623], ["La", 0.2035, 0.6257, 0.7659], ["O", 0.028, 0.6164, 0.6838]]}, "run_times": ["r²SCAN and HSE06 on the channel's crystal in our DFT code (8 atoms): 8 s on 16 vCPUs (Intel Xeon).", "melt, quench and vibrations of the glass with PET-MAD, 6 runs (104 atoms): 1,537 to 4,148 s each on 4 vCPUs (AMD EPYC).", "r²SCAN relaxation of the glass in our DFT code, 6 runs (104 atoms): 262 to 788 s each on 16 vCPUs (Intel Xeon).", "levels of the glass in our DFT code, once with HSE06 and twice with dielectric-dependent PBE0, 6 runs (104 atoms): 551 to 705 s each on 16 vCPUs (Intel Xeon).", "melt and quench of the insulator on the channel with PET-MAD, 10 runs (278 atoms): 1,069 to 2,446 s each on 16 vCPUs (AMD EPYC).", "r²SCAN relaxation of the stack in our DFT code, 10 runs (374 atoms): 213 to 881 s each on 16 vCPUs (Intel Xeon)."]}